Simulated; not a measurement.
{"formula": "Ca5(PO4)3F", "space_group": "P6_3/m", "property": "Raman spectrum", "method": {"name": "harmonic modes at Γ, from force constants, Born charges and Raman tensors by perturbation theory in r²SCAN, with Placzek's formula for a powder's areas at 532 nm and 300 K, off resonance", "program": "The DFT code, with our own scripts for the modes, their symmetries and their areas", "known_error": "In our tests on 40 insulators, half of 110 measured Raman lines were met within 1.4%, and nine in ten within 7%; the line of largest area was the one that is measured strongest in 8 of 10 crystals (whose spectra we took from memory), and no efficiency was set against a measured one."}, "notes": ["Strongest means of largest area. Widths aren't calculated, and a narrow line may stand taller.", "Only a few kinds of bond are examined in naming a mode's motion, so it may also stretch others.", "The remaining notes are on the crystal's structure and ground state.", "The gap in r²SCAN is typically 20 to 30% too narrow, by our tests."], "values": {"lines_allowed_by_symmetry": 33, "strongest_line_cm-1": 958, "strongest_line_percent_of_area": 41, "strongest_line_efficiency_1e-9_per_cm_per_sr": 49, "total_efficiency_1e-9_per_cm_per_sr": 120, "lines": [{"frequency_cm-1": 32, "symmetry": "E1g", "area_percent_of_strongest": null, "kinetic_energy_and_motion": "O 65%, Ca 30%; turns PO₄ groups"}, {"frequency_cm-1": 101, "symmetry": "E2g", "area_percent_of_strongest": 1, "kinetic_energy_and_motion": "Ca 47%, O 40%"}, {"frequency_cm-1": 135, "symmetry": "E1g", "area_percent_of_strongest": 1, "kinetic_energy_and_motion": "Ca 51%, O 34%, P 15%"}, {"frequency_cm-1": 138, "symmetry": "E2g", "area_percent_of_strongest": 6, "kinetic_energy_and_motion": "Ca 47%, O 34%, P 17%"}, {"frequency_cm-1": 157, "symmetry": "Ag", "area_percent_of_strongest": 4, "kinetic_energy_and_motion": "Ca 64%, O 26%"}, {"frequency_cm-1": 167, "symmetry": "Ag", "area_percent_of_strongest": "<1", "kinetic_energy_and_motion": "O 65%, P 27%; shifts PO₄ groups"}, {"frequency_cm-1": 170, "symmetry": "E2g", "area_percent_of_strongest": 1, "kinetic_energy_and_motion": "O 44%, Ca 38%; shifts PO₄ groups"}, {"frequency_cm-1": 185, "symmetry": "E1g", "area_percent_of_strongest": 5, "kinetic_energy_and_motion": "Ca 55%, O 43%"}, {"frequency_cm-1": 213, "symmetry": "E2g", "area_percent_of_strongest": 2, "kinetic_energy_and_motion": "O 59%, Ca 33%"}, {"frequency_cm-1": 216, "symmetry": "Ag", "area_percent_of_strongest": 5, "kinetic_energy_and_motion": "O 48%, Ca 42%"}, {"frequency_cm-1": 229, "symmetry": "E1g", "area_percent_of_strongest": 4, "kinetic_energy_and_motion": "O 52%, Ca 39%"}, {"frequency_cm-1": 235, "symmetry": "Ag", "area_percent_of_strongest": 2, "kinetic_energy_and_motion": "O 78%"}, {"frequency_cm-1": 237, "symmetry": "E2g", "area_percent_of_strongest": 2, "kinetic_energy_and_motion": "Ca 41%, O 38%"}, {"frequency_cm-1": 269, "symmetry": "Ag", "area_percent_of_strongest": 4, "kinetic_energy_and_motion": "Ca 86%"}, {"frequency_cm-1": 275, "symmetry": "E2g", "area_percent_of_strongest": 1, "kinetic_energy_and_motion": "Ca 63%, O 21%"}, {"frequency_cm-1": 291, "symmetry": "E1g", "area_percent_of_strongest": 10, "kinetic_energy_and_motion": "O 71%, Ca 23%; turns PO₄ groups"}, {"frequency_cm-1": 301, "symmetry": "Ag", "area_percent_of_strongest": 2, "kinetic_energy_and_motion": "Ca 84%"}, {"frequency_cm-1": 312, "symmetry": "E2g", "area_percent_of_strongest": 7, "kinetic_energy_and_motion": "F 68%, Ca 25%"}, {"frequency_cm-1": 425, "symmetry": "E1g", "area_percent_of_strongest": 20, "kinetic_energy_and_motion": "O 98%; bends PO₄ groups"}, {"frequency_cm-1": 441, "symmetry": "E2g", "area_percent_of_strongest": 12, "kinetic_energy_and_motion": "O 97%; bends PO₄ groups"}, {"frequency_cm-1": 447, "symmetry": "Ag", "area_percent_of_strongest": 4, "kinetic_energy_and_motion": "O 97%; bends PO₄ groups"}, {"frequency_cm-1": 570, "symmetry": "E2g", "area_percent_of_strongest": 5, "kinetic_energy_and_motion": "O 71%, P 28%; bends PO₄ groups"}, {"frequency_cm-1": 580, "symmetry": "Ag", "area_percent_of_strongest": 5, "kinetic_energy_and_motion": "O 74%, P 22%; bends PO₄ groups"}, {"frequency_cm-1": 582, "symmetry": "E1g", "area_percent_of_strongest": 4, "kinetic_energy_and_motion": "O 78%, P 21%; bends PO₄ groups"}, {"frequency_cm-1": 600, "symmetry": "Ag", "area_percent_of_strongest": 4, "kinetic_energy_and_motion": "O 75%, P 24%; bends PO₄ groups"}, {"frequency_cm-1": 610, "symmetry": "E2g", "area_percent_of_strongest": 1, "kinetic_energy_and_motion": "O 78%, P 20%; bends PO₄ groups"}, {"frequency_cm-1": 958, "symmetry": "Ag", "area_percent_of_strongest": 100, "kinetic_energy_and_motion": "O 99%; stretches P–O symmetrically"}, {"frequency_cm-1": 961, "symmetry": "E2g", "area_percent_of_strongest": "<1", "kinetic_energy_and_motion": "O 99%; stretches P–O symmetrically"}, {"frequency_cm-1": 1027, "symmetry": "E2g", "area_percent_of_strongest": 3, "kinetic_energy_and_motion": "O 58%, P 42%; stretches P–O antisymmetrically"}, {"frequency_cm-1": 1038, "symmetry": "E1g", "area_percent_of_strongest": 4, "kinetic_energy_and_motion": "O 57%, P 42%; stretches P–O antisymmetrically"}, {"frequency_cm-1": 1046, "symmetry": "Ag", "area_percent_of_strongest": 10, "kinetic_energy_and_motion": "O 58%, P 42%; stretches P–O antisymmetrically"}, {"frequency_cm-1": 1059, "symmetry": "E2g", "area_percent_of_strongest": 4, "kinetic_energy_and_motion": "O 57%, P 43%; stretches P–O antisymmetrically"}, {"frequency_cm-1": 1081, "symmetry": "Ag", "area_percent_of_strongest": 5, "kinetic_energy_and_motion": "O 58%, P 42%; stretches P–O antisymmetrically"}], "optical_modes_by_where_symmetry_allows_them": {"Raman": "12Ag + 8E1g + 13E2g", "infrared": "8Au + 12E1u", "neither Raman nor infrared": "9Bg + 12Bu + 8E2u"}, "mean_electronic_permittivity": 2.76}, "measured": ["Measured: electronic permittivity 2.66 (apatite, in the basal plane).", "Measured: electronic permittivity 2.67 (apatite, along c)."], "structure": {"cell": {"a": 9.365, "c": 6.869}, "sites": [["Ca", "4f", "1/3", "2/3", 0.0009], ["Ca", "6h", 0.0053, 0.2478, 0.25], ["P", "6h", 0.3986, 0.3686, 0.25], ["O", "6h", 0.1576, 0.6727, 0.25], ["O", "6h", 0.5333, 0.1225, 0.25], ["O", "12i", 0.0856, 0.3415, 0.5696], ["F", "2a", 0, 0, 0.25]], "relaxed_in": "r²SCAN", "starting_structure": "a measured one from the Crystallography Open Database"}, "ground_state": {"method": "r²SCAN", "program": "dft", "energy_above_hull_meV_per_atom": 0, "magnetic_order": "none"}, "notes_on_the_results": {"notes": ["Its lines under 50 cm⁻¹ aren't counted among the strongest, in the shares or in the efficiencies. They lie close to the laser's own line, and their areas go nearly as the inverse square of an unsure frequency. As calculated, and in percent of the strongest line above 50 cm⁻¹, the area is 36 at 32 cm⁻¹.", "In the vibration at 958 cm⁻¹, with the largest move of an atom taken as 0.1 Å, the first-order changes of length include +0.07 to +0.11 Å for P–O (1.54 to 1.55 Å long) and −0.06 to 0.00 Å for Ca–O (2.34 to 2.80 Å long, and changing most at 2.34).", "For the three strongest lines above 50 cm⁻¹, the sites with at least 15% of the kinetic energy are: O3 (41%), O2 (36%) and O1 (22%) in the Ag line at 958 cm⁻¹; O3 (44%), O1 (31%) and O2 (23%) in the E1g line at 425 cm⁻¹; O2 (39%), O3 (36%) and O1 (22%) in the E2g line at 441 cm⁻¹. An element's sites are numbered in the structure's order.", "A separate calculation of its harmonic spectrum, by frozen waves, found no imaginary mode at its own wavevectors."]}, "run_times": {"this_property": ["r²SCAN DFPT Γ-point phonons, permittivity and Born charges with their ground state (42 atoms, 36 k-points, further k-points of its own for the field's response): 2.9 min on 16 vCPUs (AMD EPYC).", "r²SCAN DFPT Raman tensors and χ⁽²⁾ with their ground state (42 atoms, 12 k-points, further k-points of its own for the field's response): 1.9 min on 16 vCPUs (AMD EPYC).", "Together these used 77 vCPU-minutes."]}}